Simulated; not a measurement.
{"formula": "NaBaP3O9", "space_group": "P2_12_12_1", "property": "relaxed structure and ground state", "method": {"name": "LAK", "program": "VASP 6.6.1", "in_general": "The crystal is relaxed with density functional theory in VASP, a plane-wave PAW code, using LAK, a meta-GGA functional, with spin. DFT starts from a learned potential's guess (PET-MAD or PET-OMat) where that lies near the starting structure, and from the starting structure too where the guess goes far. A few collinear magnetic orders are tried wherever a moment survives, and the relaxation keeps the starting symmetry unless such an order lowers it. All this is at 0 K, for perfectly ordered crystals, without zero-point energy, spin–orbit coupling, a Hubbard U or long-range dispersion forces. VASP gives the energies, forces and stresses, and our own optimiser moves the atoms and the cell, with the stress corrected for the finite cutoff."}, "values": {"volume_Å3_per_atom": 13.96, "density_g_per_cm3": 3.37, "formation_energy_eV_per_atom": -2.641, "band_gap_eV": 6.22, "least_direct_gap_eV": 6.24, "magnetic_order": "none"}, "structure": {"cell": {"a": 5.731, "b": 11.097, "c": 12.293}, "sites": [["Na", "4a", 0.1025, 0.025, 0.365], ["Ba", "4a", 0.0978, 0.3922, 0.4165], ["P", "4a", 0.0931, 0.301, 0.6865], ["P", "4a", 0.1003, 0.6518, 0.642], ["P", "4a", 0.1167, 0.9122, 0.6283], ["O", "4a", 0.0164, 0.0624, 0.9287], ["O", "4a", 0.0268, 1.0002, 0.5474], ["O", "4a", 0.086, 0.1815, 0.7599], ["O", "4a", 0.0839, 0.4036, 0.7782], ["O", "4a", 0.1051, 0.7791, 0.5783], ["O", "4a", 0.1195, 0.8056, 0.8841], ["O", "4a", 0.1558, 0.0638, 0.1817], ["O", "4a", 0.1691, 0.3749, 0.1915], ["O", "4a", 0.1795, 0.6914, 0.1287]], "relaxed_in": "LAK", "starting_structure": "a measured one from the Crystallography Open Database", "before_relaxation": {"space_group": "P2_12_12_1", "cell": {"a": 5.785, "b": 11.055, "c": 12.278}, "sites": [["Na", "4a", 0.1016, 0.0236, 0.3643], ["Ba", "4a", 0.0985, 0.392, 0.4193], ["P", "4a", 0.0905, 0.2992, 0.6863], ["P", "4a", 0.1043, 0.6526, 0.6424], ["P", "4a", 0.1152, 0.9134, 0.629], ["O", "4a", 0.0069, 0.0623, 0.9303], ["O", "4a", 0.0216, 0.9992, 0.5478], ["O", "4a", 0.0799, 0.1804, 0.7622], ["O", "4a", 0.085, 0.4043, 0.7769], ["O", "4a", 0.1114, 0.7794, 0.5791], ["O", "4a", 0.1168, 0.8027, 0.8846], ["O", "4a", 0.1548, 0.0595, 0.1807], ["O", "4a", 0.1622, 0.3703, 0.1937], ["O", "4a", 0.18, 0.6929, 0.1306]]}}, "measured": ["Measured at an unlisted temperature: a = 5.785 Å, b = 11.055 Å and c = 12.278 Å (Martin and Mitschler, Acta Crystallographica B 28, 2348, 1972; COD 2107409). The relaxed volume is 0.4% smaller. In the measured cell, the relaxed fractional coordinates put every atom within 0.07 Å of its measured place."], "notes_on_the_results": {"notes": ["Relaxed NaBaP₃O₉: space group P2_12_12_1, 56 atoms in the primitive cell, 13.96 Å³ per atom, 3.37 g/cm³", "Neighbours: Na has 6 O at 2.30 to 2.51 Å [NaO₆ octahedron, angles 73 to 113°; 1 more O at 3.18 Å]. Ba has 8 O at 2.68 to 3.05 Å [1 more O at 3.37 Å]. P1, P2 and P3 have 4 O at 1.48 to 1.64 Å. O1, O2, O7 and O8 have 1 P at 1.48 to 1.49 Å, 1 Na at 2.30 to 2.51 Å and 1 Ba at 2.68 to 2.80 Å. O3, O4 and O5 have 2 P at 1.60 to 1.64 Å (124 to 128° apart). O6 and O9 have 1 P at 1.49 to 1.50 Å, 1 Na at 2.45 to 2.47 Å and 2 Ba at 2.76 to 3.05 Å. The shortest Na–Ba distance is 3.93 Å.", "Formation energy: −2.641 eV per atom, from bcc Na (space group Im-3m), bcc Ba (space group Im-3m), black P (space group Cmce; measured enthalpies usually start from red P or else from white P, which lies higher) and O₂ molecules.", "Magnetism: no moments survive from a start with parallel spins.", "Band gap (LAK): 6.22 eV, indirect, from the zone-boundary point k = (0.5, 0, 0) to Γ. The least direct gap is 6.24 eV, at Γ. Here k is in the reciprocal axes of the conventional cell."]}, "run_times": {"this_calculation": ["The learned potential PET-MAD, first guess at the structure, which DFT may not use (56 atoms): 19 s on 4 vCPUs (AMD EPYC).", "VASP, LAK single point, 2 runs (56 atoms): 10 min (8 k-points, spin-polarised, light settings) and 17 min (36 k-points) on 16 vCPUs (Intel Xeon).", "The learned potential PET-OMat, finite-difference Hessian to precondition DFT's relaxation (56 atoms): 21 s on 4 vCPUs (AMD EPYC).", "VASP, LAK relaxation (56 atoms, 8 k-points, 4 steps): 24 min on 16 vCPUs (Intel Xeon).", "VASP, LAK single point with band energies (56 atoms, 12 k-points, bands at 73 k-points): 75 min on 16 vCPUs (Intel Xeon).", "Together these used 34 vCPU-hours."]}}